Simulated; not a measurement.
{"formula": "BaPtIn4", "space_group": "Cmcm", "property": "relaxed structure and formation energy", "method": {"name": "r²SCAN", "program": "dft", "known_error": "On alloys and other crystals with few anions or none in our tests, it missed measured formation enthalpies by 0.05 eV per atom and volumes by 1.5% on average. Its competing phases and elements may have used any of our builds. Put on one zero, their energies agreed within 0.13 meV per atom in nine of ten, but about one magnetic run in fifty ended in another state."}, "notes": ["A learned potential took the relaxation's first steps, and DFT finished it. No distortion of lower symmetry was looked for, except any that an order of spins or orbitals brings, so the crystal may be unstable against one.", "The values with spin–orbit coupling rest on a further run, with no atom moved. All the others leave it out.", "The hull is built from a list of measured and predicted phases of these elements, in the same method. Most of those were relaxed by a learned potential and then loosely by DFT, which in a few left the potential's cell as it was.", "In our tests the cohesive energies of 22 transition metals missed by 0.4 eV per atom on average, and a compound carries its elements' errors in proportion.", "The states at the Fermi level are averaged over about 0.1 eV.", "A label such as In1 counts that element's sites, in the structure's order.", "The formation energy is relative to bcc Ba, fcc Pt and tetragonal In.", "Our list of phases has no other structure of this formula, so none was compared."], "values": {"formation_energy_eV_per_atom": -0.619, "energy_above_hull_meV_per_atom": 18, "cohesive_energy_eV_per_atom": 3.5, "band_gap_eV": 0.0, "states_at_fermi_level_per_eV_per_atom": 0.35, "unenhanced_sommerfeld_coefficient_mJ_per_K2_per_mol_of_atoms": 0.82, "density_g_per_cm3": 8.45, "volume_Å3_per_atom": 25.93, "magnetic_order": "none", "formation_energy_with_spin_orbit_eV_per_atom": -0.612, "band_gap_with_spin_orbit_eV": 0.0, "states_at_fermi_level_with_spin_orbit_per_eV_per_atom": 0.35, "dimensions_of_bonding": 3, "is_polar": false, "nearest_neighbours_Å": {"Pt–In": 2.67, "In–In": 2.98, "Ba–In": 3.43}, "neighbours": {"Ba": "13 In at 3.43 to 3.84 Å and 2 Pt at 3.62 Å", "Pt": "7 In (1 at 2.67, 2 at 2.75 and 4 at 2.84 Å) and 2 Ba at 3.62 Å", "In1": "6 In (4 at 3.26 and 2 at 3.36 Å) and 4 Ba at 3.69 Å", "In2": "1 Pt at 2.67 Å, 8 In (4 at 3.26 and 4 at 3.45 Å) and 3 Ba (1 at 3.43 and 2 at 3.84 Å) [distorted cuboctahedron]", "In3": "3 Pt (1 at 2.75 and 2 at 2.84 Å), 6 In at 2.98 to 3.45 Å and 3 Ba (2 at 3.47 and 1 at 3.70 Å)"}, "lowest_mixture_of_other_formulas": [{"formula": "BaPt2In5", "space_group": "Immm", "share_of_atoms": 0.667, "formation_energy_eV_per_atom": -0.673, "structure_is_from": "Alexandria"}, {"formula": "BaIn4", "space_group": "I4/mmm", "share_of_atoms": 0.208, "formation_energy_eV_per_atom": -0.513, "structure_is_from": "the Materials Project"}, {"formula": "BaIn2", "space_group": "Imma", "share_of_atoms": 0.125, "formation_energy_eV_per_atom": -0.655, "structure_is_from": "the Materials Project"}], "energy_above_that_mixture_meV_per_atom": 18}, "structure": {"cell": {"a": 4.683, "b": 17.734, "c": 7.496}, "sites": [["Ba", "4c", 0, 0.3792, 0.25], ["Pt", "4c", 0, 0.7233, 0.25], ["In", "4a", 0, 0, 0], ["In", "4c", 0, 0.5725, 0.25], ["In", "8f", 0, 0.1882, 0.0513]], "relaxed_in": "r²SCAN", "before_relaxation": {"source": "a calculated one from the Alexandria database", "space_group": "Cmcm", "cell": {"a": 4.743, "b": 17.899, "c": 7.504}, "sites": [["Ba", "4c", 0, 0.3791, 0.25], ["Pt", "4c", 0, 0.7231, 0.25], ["In", "4a", 0, 0, 0], ["In", "4c", 0, 0.5719, 0.25], ["In", "8f", 0, 0.1875, 0.05]]}}, "notes_on_the_results": {"notes": ["The relaxed crystal is itself among the listed phases, one built by analogy with a form of SrPtIn₄.", "No moments survive from a start with parallel spins."]}, "run_times": {"relaxation_and_ground_state": ["The learned potential PET-MAD, first guess at the structure, which DFT may not use (12 atoms): 20 s on 4 vCPUs (AMD EPYC).", "r²SCAN single point, 2 runs (12 atoms): 15 s (144 k-points, light settings) and 17 s (36 k-points, spin-polarised) on 4 vCPUs (AMD EPYC).", "r²SCAN single point, 2 runs (12 atoms): 8 s (144 k-points, spin-polarised, light settings) and 13 s (360 k-points) on 16 vCPUs (AMD EPYC).", "r²SCAN relaxation, 2 runs (12 atoms, 4 steps): 13 s (160 k-points) and 24 s (360 k-points) on 16 vCPUs (AMD EPYC).", "r²SCAN single point with band energies (12 atoms, 160 k-points, bands at 152 k-points): 20 s on 16 vCPUs (AMD EPYC).", "r²SCAN single point with density of states (12 atoms, 72 k-points, 576-point k-mesh for the density of states): 14 s on 16 vCPUs (AMD EPYC).", "r²SCAN+SOC single point with density of states (12 atoms, 72 k-points, 576-point k-mesh for the density of states): 44 s on 16 vCPUs (AMD EPYC).", "Together these used 40 vCPU-minutes."]}}